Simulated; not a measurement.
{"material": "amorphous SiO₂/largely crystalline HfO₂ with an oxide layer of 75% Sr and 25% Ba", "family": "dipole layers between amorphous silica and largely crystalline hafnia", "design": {"dopant": "Ba", "codopant": "Sr", "share": 75}, "added_cations_1e14_per_cm2": {"Ba": 1.81, "Sr": 5.44}, "method": "Learned potentials made this structure. NEP89 quenched the two films, and PET-MAD relaxed them, and then, with every mass set to 25 u, melted the middle of the stack at 5000 K, held it at 3200 K for 4.5 ps, cooled it to 1400 K in 9 ps and then to 100 K, and relaxed it. r²SCAN at 500 eV (PAW, Γ point, dipole correction) then relaxed it for up to 12 steps, towards 0.12 eV/Å. Atoms tagged 0 stayed where the potentials put them, and those tagged 2 moved as one body. The undoped stacks' and crystalline oxides' values were calculated beforehand in the DFT code, with the same PAW files. A threshold shift is the vacuum step of a blank, which is the same stack with a layer of HfO₂, less this stack's.", "check_against_measurements": "This method missed its check: for six elements, differences between mean shifts were 0.32 V off, where 0.25 was allowed and predicting no change gives 0.44. That supports a large change's direction, and not its size. The other quantities are unchecked. No measured shift was compared for Ba. Measured with Sr alone, in other stacks: the most negative of five caps of unknown dose (Kirsch et al., Applied Physics Letters, 2008), whose shifts were 0.25 to 0.6 V in size (Sivasubramani et al., VLSI Symposium 2007).", "limits": "There is no silicon channel, gate metal or fixed charge, and the layer was put at the interface by hand. The potentials have no explicit long-range electrostatics. PET-MAD's energies favour large dipoles more than r²SCAN's do, so it probably exaggerates differences between layers. The slab's free faces can set its gap. The melt's height is fixed by an assumed volume for each oxide, which the added thickness mostly repeats.", "note": "This is one small glass. Its step scatters from glass to glass by 0.6 to 1.2 V, depending on the layer, so only the mean of many is a prediction. A state's shares are as the DFT code divides it among the atoms, and another division would give other shares.", "zero_of_the_shifts": "The blank only adds HfO₂ to HfO₂, which should shift nothing, yet its vacuum step lies 0.26 ± 0.05 V from that of the stack with no layer, for an unknown cause. So the zero of these shifts is unsure by about that much, and those from the blank were mostly more negative than the measured ones.", "threshold_shift_of_all_cells_V": {"mean": -1.08, "standard_error": 0.088, "cells": 127, "mean_from_the_stack_with_no_layer": -0.823}, "r2SCAN": {"vacuum_step_hafnia_less_silica_eV": 0.994, "slab_gap_eV": 3.183, "highest_filled_state_shares": {"O": 0.95, "Si": 0.0, "Hf": 0.05, "Sr": 0.0, "Ba": 0.0}, "lowest_empty_state_shares": {"O": 0.7, "Si": 0.17, "Hf": 0.03, "Sr": 0.07, "Ba": 0.02}, "threshold_shift_V": -2.993, "largest_force_left_eV_per_angstrom": 0.113, "dopants": {"Ba": {"effective_coordination_number": 5.42, "oxygen_bond_angstrom": 2.719, "share_of_its_oxygens_on_Si": 0.85, "share_of_its_oxygens_on_Hf": 0.62}, "Sr": {"effective_coordination_number": 4.99, "oxygen_bond_angstrom": 2.501, "share_of_its_oxygens_on_Si": 0.72, "share_of_its_oxygens_on_Hf": 0.52}}, "Si_O_Si_bridges": 36, "oxygens_on_one_Si": 23, "O_O_bonds": 0}, "HSE06_on_that_structure": {"vacuum_step_hafnia_less_silica_eV": 1.008, "slab_gap_eV": 4.123}, "structure_from_the_learned_potentials": {"cell_angstrom": [10.5, 10.5, 29.0], "elements": "O O O O Si O O Si O O O Si O O Si O O Si O O O O O O O O O O Si O Si O Si O O Si O Si O O O O Si O Si O O Si O O Si Si Si O O Si O O O O O Si Si O Si Si O Si Si Si O O O O O O O O O O O Hf Hf O Hf Hf O O O O O O O O O O O O O Hf O Hf O Hf O O O Hf O O O O Hf O O O O O Hf O Hf O Hf Hf Hf Hf Hf Hf Hf Hf O O O Hf Hf O O Hf O O O Hf O Hf O Sr O Sr Ba Sr Sr O Ba O Sr O O O O Sr", "tags": "1011110101001111001100110100100110001000100101010101011100000001010010011121111122212121112221212222221212111222111122121121111121221222222211121111111111111111", "positions_angstrom": [[0.919, 2.016, 9.782], [8.316, 8.392, 5.35], [4.356, 2.787, 14.675], [0.615, 6.82, 12.506], [9.253, 3.325, 13.385], [5.341, 3.77, 12.423], [6.318, 6.711, 5.171], [4.393, 2.554, 13.044], [1.421, 1.264, 5.425], [4.917, 2.349, 9.238], [6.534, 1.057, 5.85], [5.37, 5.598, 5.863], [5.074, 1.115, 12.772], [4.478, 5.458, 9.618], [8.508, 9.908, 11.096], [9.943, 2.656, 12.027], [9.181, 1.003, 5.491], [1.27, 0.757, 8.722], [9.252, 0.734, 10.447], [2.379, 0.905, 19.136], [0.269, 9.429, 5.626], [5.67, 9.144, 5.658], [7.623, 3.305, 13.454], [3.155, 7.485, 8.785], [2.613, 5.385, 7.466], [2.898, 2.595, 12.521], [7.86, 4.992, 8.027], [8.038, 2.604, 7.208], [3.52, 2.183, 15.958], [3.978, 0.631, 5.626], [2.709, 4.539, 6.082], [9.371, 6.061, 10.041], [6.152, 10.428, 13.091], [3.137, 3.019, 6.379], [5.168, 0.045, 7.923], [8.206, 8.943, 8.25], [1.301, 9.982, 9.639], [0.126, 0.5, 6.008], [1.202, 4.577, 5.489], [2.591, 0.856, 7.795], [0.254, 7.297, 16.336], [9.595, 8.329, 7.671], [6.825, 8.054, 5.932], [1.914, 2.305, 15.717], [2.78, 1.459, 6.294], [4.111, 10.43, 10.308], [8.992, 4.563, 5.688], [6.583, 4.583, 13.192], [10.44, 6.802, 5.697], [2.589, 7.05, 14.233], [10.389, 5.257, 6.17], [1.826, 7.801, 12.967], [3.793, 6.082, 8.306], [9.308, 8.715, 11.81], [9.168, 3.432, 9.619], [7.545, 0.178, 16.018], [3.939, 5.173, 5.194], [8.042, 10.459, 7.684], [7.034, 8.044, 7.561], [0.086, 0.824, 7.621], [4.993, 6.322, 7.263], [9.786, 8.22, 6.056], [7.77, 4.099, 6.677], [7.872, 9.063, 9.809], [9.235, 4.966, 8.897], [4.542, 0.859, 9.142], [6.305, 4.276, 6.019], [5.329, 0.082, 6.3], [9.92, 2.234, 10.45], [7.97, 1.132, 6.573], [10.423, 5.112, 7.805], [5.461, 9.006, 12.906], [2.223, 5.876, 18.301], [9.505, 3.098, 20.069], [5.742, 7.065, 23.775], [10.014, 0.133, 20.145], [4.514, 3.882, 20.131], [1.361, 9.173, 13.782], [10.014, 1.811, 17.895], [9.029, 8.732, 18.266], [8.505, 1.814, 22.013], [1.785, 8.81, 23.401], [4.371, 0.062, 22.302], [7.244, 0.36, 19.547], [9.618, 3.564, 22.302], [6.039, 5.437, 19.747], [5.783, 5.308, 21.819], [4.4, 6.806, 20.244], [3.99, 3.224, 17.101], [6.034, 5.236, 14.519], [8.184, 7.06, 23.827], [2.932, 0.061, 23.826], [3.256, 5.312, 22.014], [8.111, 6.069, 16.942], [0.491, 7.063, 23.773], [1.378, 10.204, 16.567], [5.742, 3.561, 23.777], [0.534, 8.81, 21.816], [2.933, 3.561, 23.829], [1.784, 5.311, 23.401], [8.184, 0.061, 23.825], [7.037, 8.81, 23.402], [4.902, 5.672, 18.005], [1.785, 1.809, 23.401], [9.91, 7.091, 20.217], [0.533, 5.312, 21.815], [9.134, 10.408, 15.721], [0.09, 8.773, 19.607], [6.98, 7.163, 19.53], [3.255, 1.813, 22.013], [8.507, 8.811, 22.012], [8.504, 5.312, 22.011], [8.809, 7.712, 16.378], [7.098, 3.777, 18.925], [3.403, 8.276, 16.646], [8.467, 7.484, 14.337], [8.183, 3.563, 23.829], [5.783, 1.803, 21.819], [1.678, 8.401, 15.659], [0.532, 1.802, 21.817], [3.28, 4.195, 18.67], [7.405, 1.53, 16.938], [7.035, 1.81, 23.403], [6.914, 9.028, 18.883], [3.178, 10.169, 17.879], [3.582, 7.28, 18.559], [0.696, 1.828, 19.749], [9.054, 6.762, 12.621], [4.37, 3.562, 22.305], [8.083, 2.027, 18.962], [2.933, 7.061, 23.827], [5.783, 8.809, 21.819], [1.532, 3.526, 19.212], [9.621, 0.062, 22.3], [7.036, 5.311, 23.403], [3.255, 8.811, 22.012], [0.492, 3.563, 23.771], [4.37, 7.063, 22.302], [5.743, 0.062, 23.775], [0.492, 0.062, 23.773], [7.262, 5.645, 12.155], [0.114, 1.267, 16.094], [2.649, 8.212, 11.676], [9.621, 7.062, 22.3], [7.037, 9.241, 16.746], [10.24, 5.207, 18.905], [6.706, 0.202, 14.618], [6.218, 4.084, 10.027], [5.432, 7.638, 14.993], [2.281, 0.257, 11.828], [6.462, 4.053, 16.535], [4.817, 9.184, 18.646], [1.713, 4.476, 13.936], [3.992, 0.709, 16.376], [4.752, 8.048, 10.543], [7.366, 0.085, 12.013], [1.985, 8.625, 18.873], [9.918, 2.55, 14.643], [9.681, 4.881, 13.385], [0.985, 7.62, 9.756]]}, "structure_after_r2SCAN": {"cell_angstrom": [10.5, 10.5, 29.0], "elements": "O O O O Si O O Si O O O Si O O Si O O Si O O O O O O O O O O Si O Si O Si O O Si O Si O O O O Si O Si O O Si O O Si Si Si O O Si O O O O O Si Si O Si Si O Si Si Si O O O O O O O O O O O Hf Hf O Hf Hf O O O O O O O O O O O O O Hf O Hf O Hf O O O Hf O O O O Hf O O O O O Hf O Hf O Hf Hf Hf Hf Hf Hf Hf Hf O O O Hf Hf O O Hf O O O Hf O Hf O Sr O Sr Ba Sr Sr O Ba O Sr O O O O Sr", "tags": "1011110101001111001100110100100110001000100101010101011100000001010010011121111122212121112221212222221212111222111122121121111121221222222211121111111111111111", "positions_angstrom": [[0.984, 2.057, 9.711], [8.316, 8.392, 5.35], [4.67, 2.555, 14.505], [0.848, 6.698, 12.238], [9.488, 3.223, 13.343], [5.636, 3.523, 12.256], [6.318, 6.711, 5.171], [4.65, 2.346, 12.884], [1.421, 1.264, 5.425], [4.806, 2.469, 8.922], [6.534, 1.057, 5.85], [5.37, 5.598, 5.863], [5.324, 0.912, 12.602], [4.426, 5.492, 9.646], [8.726, 9.857, 11.0], [10.038, 2.49, 11.957], [9.181, 1.003, 5.491], [1.27, 0.757, 8.722], [9.345, 0.699, 10.243], [2.77, 0.616, 18.888], [0.269, 9.429, 5.626], [5.67, 9.144, 5.658], [7.866, 3.218, 13.542], [3.187, 7.528, 8.673], [2.613, 5.385, 7.466], [3.149, 2.456, 12.385], [7.86, 4.992, 8.027], [8.038, 2.604, 7.208], [3.84, 1.869, 15.748], [3.978, 0.631, 5.626], [2.709, 4.539, 6.082], [9.387, 6.069, 10.032], [6.431, 10.276, 12.957], [3.137, 3.019, 6.379], [5.168, 0.045, 7.923], [8.206, 8.943, 8.25], [1.299, 9.974, 9.612], [0.126, 0.5, 6.008], [1.202, 4.577, 5.489], [2.591, 0.856, 7.795], [0.548, 6.957, 16.053], [9.595, 8.329, 7.671], [6.825, 8.054, 5.932], [2.239, 2.041, 15.494], [2.78, 1.459, 6.294], [4.004, 10.634, 10.229], [8.992, 4.563, 5.688], [6.792, 4.413, 13.084], [10.44, 6.802, 5.697], [2.846, 6.884, 13.961], [10.389, 5.257, 6.17], [2.027, 7.684, 12.78], [3.793, 6.082, 8.306], [9.616, 8.652, 11.56], [9.209, 3.436, 9.602], [7.852, -0.074, 15.837], [3.939, 5.173, 5.194], [8.042, 10.459, 7.684], [7.034, 8.044, 7.561], [0.086, 0.824, 7.621], [4.993, 6.322, 7.263], [9.786, 8.22, 6.056], [7.77, 4.099, 6.677], [7.872, 9.052, 9.804], [9.235, 4.966, 8.897], [4.401, 0.981, 8.994], [6.305, 4.276, 6.019], [5.329, 0.082, 6.3], [9.974, 2.203, 10.37], [7.97, 1.132, 6.573], [10.423, 5.112, 7.805], [5.828, 8.845, 12.597], [2.6, 5.567, 17.976], [9.905, 2.828, 19.822], [6.143, 6.782, 23.492], [10.39, -0.142, 19.858], [4.909, 3.588, 19.868], [1.522, 8.988, 13.674], [10.357, 1.553, 17.668], [9.396, 8.435, 18.0], [8.906, 1.531, 21.73], [2.186, 8.528, 23.119], [4.772, -0.221, 22.019], [7.631, 0.048, 19.345], [10.02, 3.281, 22.019], [6.423, 5.144, 19.485], [6.184, 5.026, 21.536], [4.769, 6.512, 19.951], [4.364, 2.808, 16.944], [6.122, 5.073, 14.349], [8.585, 6.777, 23.545], [3.333, -0.222, 23.543], [3.657, 5.029, 21.731], [8.409, 5.762, 16.628], [0.892, 6.781, 23.491], [1.653, 9.935, 16.394], [6.143, 3.278, 23.494], [0.935, 8.527, 21.534], [3.334, 3.278, 23.546], [2.185, 5.028, 23.118], [8.584, -0.222, 23.543], [7.438, 8.528, 23.12], [5.277, 5.354, 17.725], [2.186, 1.526, 23.119], [10.312, 6.817, 19.936], [0.934, 5.029, 21.532], [9.424, 10.24, 15.422], [0.473, 8.495, 19.337], [7.377, 6.855, 19.271], [3.656, 1.53, 21.73], [8.908, 8.528, 21.73], [8.905, 5.03, 21.729], [9.108, 7.412, 16.14], [7.492, 3.504, 18.684], [3.73, 7.993, 16.375], [8.709, 7.311, 14.077], [8.584, 3.28, 23.546], [6.184, 1.52, 21.537], [1.957, 8.147, 15.499], [0.933, 1.52, 21.535], [3.67, 3.894, 18.427], [7.716, 1.248, 16.782], [7.436, 1.527, 23.121], [7.277, 8.734, 18.693], [3.548, 9.867, 17.652], [3.971, 6.954, 18.253], [1.085, 1.543, 19.497], [9.284, 6.582, 12.366], [4.771, 3.28, 22.023], [8.445, 1.745, 18.79], [3.334, 6.778, 23.544], [6.184, 8.526, 21.536], [1.93, 3.233, 18.974], [10.022, -0.22, 22.017], [7.436, 5.028, 23.121], [3.656, 8.529, 21.729], [0.893, 3.28, 23.488], [4.772, 6.78, 22.02], [6.144, -0.22, 23.492], [0.892, -0.221, 23.491], [7.482, 5.42, 12.015], [0.431, 1.014, 15.894], [2.806, 8.256, 11.523], [10.022, 6.779, 22.017], [7.405, 8.961, 16.531], [10.654, 4.911, 18.688], [6.893, -0.04, 14.511], [6.167, 4.077, 9.915], [5.751, 7.51, 14.739], [2.219, 0.213, 11.828], [6.805, 3.771, 16.291], [5.193, 8.883, 18.377], [1.996, 4.335, 13.873], [4.256, 0.352, 16.046], [4.844, 8.266, 10.316], [7.734, 0.078, 12.033], [2.352, 8.317, 18.574], [10.245, 2.469, 14.549], [9.951, 4.762, 13.205], [1.064, 7.616, 9.734]]}, "run_times": ["melt and quench of 2 cells with the learned potential PET-MAD, 64 runs (160 atoms): 2,636 to 7,212 s each on 4 vCPUs (AMD EPYC, Intel Xeon).", "r²SCAN relaxation, 127 runs (160 atoms): 93 to 1,221 s each on 16 vCPUs (AMD EPYC, Intel Xeon).", "HSE06 single point, 4 runs (160 atoms): 686 to 1,504 s each on 16 vCPUs (AMD EPYC, Intel Xeon)."]}